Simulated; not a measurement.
{"formula": "Cs2CdI4", "space_group": "P2_1/m", "property": "infrared spectrum", "method": {"name": "r²SCAN+rVV10, from the harmonic vibrations at Γ and the Born charges, with the response to a field in r²SCAN", "program": "dft", "known_error": "In our tests of r²SCAN on 200 measured infrared and Raman lines of 41 crystals, half of the frequencies were within 1.6% and nine in ten within 7%, soft ones worst, but no intensity was compared with a measurement."}, "notes": ["By symmetry, the optical modes are 13Ag + 8Bg, seen in Raman spectra alone; and 7Au + 11Bu, seen in infrared spectra alone.", "Only a few kinds of bond are examined in naming a mode's motion, so it may also stretch others.", "The lines are at their harmonic, transverse frequencies. Stability away from Γ wasn't calculated. Intensities are areas, averaged over directions and for a mole of the formula as it's written. A relative one has the largest as 100, and is null where symmetry forbids the line. Brackets give the direction of the field that is absorbed. Only the main shares of the kinetic energy are given.", "The values leave out spin–orbit coupling.", "The remaining notes are on the crystal's structure and ground state.", "The gap of a halide in r²SCAN+rVV10 is typically 25 to 35% too narrow, by our tests.", "With spin–orbit coupling a gap in r²SCAN+rVV10 is usually too narrow, so it needn't be nearer the real one than the gap without."], "caution": "Some of these results are doubtful; see the notes after them.", "values": {"infrared_active_lines": 18, "strongest_line_cm-1": 146, "its_intensity_km_per_mol": 52.0, "total_intensity_km_per_mol": 290, "highest_polar_longitudinal_frequency_cm-1": 168, "lines": [{"frequency_cm-1": 15, "symmetry": "Au (∥ b)", "relative_intensity": 24, "raman_active": false, "kinetic_energy": "I 72%, Cs 27%", "motion": "turns CdI₄ groups"}, {"frequency_cm-1": 17, "symmetry": "Bg", "relative_intensity": null, "raman_active": true, "kinetic_energy": "I 68%, Cs 29%", "motion": "turns CdI₄ groups"}, {"frequency_cm-1": 20, "symmetry": "Ag", "relative_intensity": null, "raman_active": true, "kinetic_energy": "I 50%, Cs 35%"}, {"frequency_cm-1": 24, "symmetry": "Bg", "relative_intensity": null, "raman_active": true, "kinetic_energy": "I 78%, Cd 19%", "motion": "shifts CdI₄ groups"}, {"frequency_cm-1": 27, "symmetry": "Au (∥ b)", "relative_intensity": 3, "raman_active": false, "kinetic_energy": "I 85%", "motion": "turns CdI₄ groups"}, {"frequency_cm-1": 27, "symmetry": "Ag", "relative_intensity": null, "raman_active": true, "kinetic_energy": "I 62%, Cs 21%, Cd 17%", "motion": "shifts CdI₄ groups"}, {"frequency_cm-1": 29, "symmetry": "Bg", "relative_intensity": null, "raman_active": true, "kinetic_energy": "I 59%, Cs 39%"}, {"frequency_cm-1": 34, "symmetry": "Au (∥ b)", "relative_intensity": 0, "raman_active": false, "kinetic_energy": "Cs 91%"}, {"frequency_cm-1": 35, "symmetry": "Bu (⊥ b)", "relative_intensity": 6, "raman_active": false, "kinetic_energy": "Cs 61%, I 36%"}, {"frequency_cm-1": 35, "symmetry": "Ag", "relative_intensity": null, "raman_active": true, "kinetic_energy": "I 58%, Cs 28%"}, {"frequency_cm-1": 38, "symmetry": "Bg", "relative_intensity": null, "raman_active": true, "kinetic_energy": "I 54%, Cs 37%"}, {"frequency_cm-1": 42, "symmetry": "Ag", "relative_intensity": null, "raman_active": true, "kinetic_energy": "Cs 67%, I 32%"}, {"frequency_cm-1": 43, "symmetry": "Bg", "relative_intensity": null, "raman_active": true, "kinetic_energy": "Cs 57%, I 41%"}, {"frequency_cm-1": 43, "symmetry": "Bu (⊥ b)", "relative_intensity": 7, "raman_active": false, "kinetic_energy": "I 71%, Cs 25%", "motion": "turns CdI₄ groups"}, {"frequency_cm-1": 43, "symmetry": "Ag", "relative_intensity": null, "raman_active": true, "kinetic_energy": "I 65%, Cs 25%"}, {"frequency_cm-1": 43, "symmetry": "Au (∥ b)", "relative_intensity": 0, "raman_active": false, "kinetic_energy": "I 63%, Cd 29%", "motion": "bends CdI₄ groups"}, {"frequency_cm-1": 45, "symmetry": "Au (∥ b)", "relative_intensity": 6, "raman_active": false, "kinetic_energy": "I 95%", "motion": "bends CdI₄ groups"}, {"frequency_cm-1": 48, "symmetry": "Bg", "relative_intensity": null, "raman_active": true, "kinetic_energy": "I 82%", "motion": "bends CdI₄ groups"}, {"frequency_cm-1": 50, "symmetry": "Bu (⊥ b)", "relative_intensity": 7, "raman_active": false, "kinetic_energy": "Cs 39%, I 35%, Cd 26%"}, {"frequency_cm-1": 53, "symmetry": "Bu (⊥ b)", "relative_intensity": 6, "raman_active": false, "kinetic_energy": "I 62%, Cs 22%, Cd 16%"}, {"frequency_cm-1": 56, "symmetry": "Au (∥ b)", "relative_intensity": 43, "raman_active": false, "kinetic_energy": "I 73%, Cs 26%"}, {"frequency_cm-1": 57, "symmetry": "Ag", "relative_intensity": null, "raman_active": true, "kinetic_energy": "Cs 62%, I 31%"}, {"frequency_cm-1": 58, "symmetry": "Bg", "relative_intensity": null, "raman_active": true, "kinetic_energy": "I 73%, Cs 27%"}, {"frequency_cm-1": 59, "symmetry": "Ag", "relative_intensity": null, "raman_active": true, "kinetic_energy": "Cs 67%, I 26%"}, {"frequency_cm-1": 62, "symmetry": "Bu (⊥ b)", "relative_intensity": 71, "raman_active": false, "kinetic_energy": "Cs 58%, I 41%"}, {"frequency_cm-1": 64, "symmetry": "Bu (⊥ b)", "relative_intensity": 25, "raman_active": false, "kinetic_energy": "Cs 61%, I 35%"}, {"frequency_cm-1": 66, "symmetry": "Ag", "relative_intensity": null, "raman_active": true, "kinetic_energy": "I 81%", "motion": "bends CdI₄ groups"}, {"frequency_cm-1": 67, "symmetry": "Ag", "relative_intensity": null, "raman_active": true, "kinetic_energy": "I 49%, Cs 45%"}, {"frequency_cm-1": 69, "symmetry": "Bu (⊥ b)", "relative_intensity": 11, "raman_active": false, "kinetic_energy": "I 67%, Cs 25%", "motion": "bends CdI₄ groups"}, {"frequency_cm-1": 77, "symmetry": "Bu (⊥ b)", "relative_intensity": 44, "raman_active": false, "kinetic_energy": "Cs 48%, I 48%"}, {"frequency_cm-1": 77, "symmetry": "Ag", "relative_intensity": null, "raman_active": true, "kinetic_energy": "I 55%, Cs 39%", "motion": "bends CdI₄ groups"}, {"frequency_cm-1": 122, "symmetry": "Ag", "relative_intensity": null, "raman_active": true, "kinetic_energy": "I 94%", "motion": "stretches Cd–I"}, {"frequency_cm-1": 122, "symmetry": "Bu (⊥ b)", "relative_intensity": 14, "raman_active": false, "kinetic_energy": "I 96%", "motion": "stretches Cd–I"}, {"frequency_cm-1": 146, "symmetry": "Au (∥ b)", "relative_intensity": 100, "raman_active": false, "kinetic_energy": "Cd 55%, I 45%", "motion": "stretches Cd–I antisymmetrically"}, {"frequency_cm-1": 146, "symmetry": "Bg", "relative_intensity": null, "raman_active": true, "kinetic_energy": "Cd 55%, I 45%", "motion": "stretches Cd–I antisymmetrically"}, {"frequency_cm-1": 146, "symmetry": "Ag", "relative_intensity": null, "raman_active": true, "kinetic_energy": "I 52%, Cd 48%", "motion": "stretches Cd–I antisymmetrically"}, {"frequency_cm-1": 147, "symmetry": "Bu (⊥ b)", "relative_intensity": 91, "raman_active": false, "kinetic_energy": "I 50%, Cd 49%", "motion": "stretches Cd–I antisymmetrically"}, {"frequency_cm-1": 158, "symmetry": "Ag", "relative_intensity": null, "raman_active": true, "kinetic_energy": "Cd 56%, I 44%", "motion": "stretches Cd–I antisymmetrically"}, {"frequency_cm-1": 160, "symmetry": "Bu (⊥ b)", "relative_intensity": 100, "raman_active": false, "kinetic_energy": "Cd 56%, I 44%", "motion": "stretches Cd–I antisymmetrically"}]}, "structure": {"cell": {"a": 7.784, "b": 8.287, "c": 11.015, "beta": 110.95}, "sites": [["Cs", "2e", 0.1575, 0.25, 0.4655], ["Cs", "2e", 0.712, 0.25, 0.9084], ["Cd", "2e", 0.5895, 0.25, 0.2793], ["I", "2e", 0.2155, 0.25, 0.1386], ["I", "2e", 0.6891, 0.25, 0.5517], ["I", "4f", 0.2401, 0.0142, 0.786]], "relaxed_in": "r²SCAN+rVV10", "starting_structure": "a measured one from the Crystallography Open Database"}, "ground_state": {"method": "r²SCAN+rVV10", "program": "dft", "energy_above_hull_meV_per_atom": 0, "magnetic_order": "none"}, "notes_on_the_results": {"notes": ["The second strongest line, at 160 cm⁻¹, is 100% as strong as the strongest, so a small error could make them change places.", "The Born charges, as means over directions and each element's atoms, are 1.29 for Cs, 1.87 for Cd and −1.12 for I. A line's dipole needn't follow from the mean Born charges, since their principal values run from −1.69 to −0.82 for I.", "The lowest vibration at Γ, at 15 cm⁻¹, is too near zero to tell whether the crystal would distort."]}, "run_times": {"this_property": ["r²SCAN+rVV10 finite-difference Γ-point phonons with their ground state (14 atoms, 18 k-points): 2.4 min on 16 vCPUs (AMD EPYC).", "r²SCAN DFPT permittivity and Born charges with their ground state (14 atoms, 18 k-points, 48-point k-mesh for the density and further k-points of its own for the field's response): 68 s on 16 vCPUs (AMD EPYC).", "Together these used 56 vCPU-minutes."]}}